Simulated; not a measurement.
{"formula": "Nb4AlC3", "space_group": "P6_3/mmc", "property": "relaxed structure and ground state", "method": {"name": "r²SCAN", "program": "VASP 6.6.1", "in_general": "The crystal is relaxed with density functional theory in VASP, a plane-wave PAW code, using r²SCAN, a meta-GGA functional, with spin. DFT starts from a learned potential's guess (PET-MAD or PET-OMat) where that lies near the starting structure, and from the starting structure too where the guess goes far. A few collinear magnetic orders are tried wherever a moment survives, and the relaxation keeps the starting symmetry unless such an order lowers it. All this is at 0 K, for perfectly ordered crystals, without zero-point energy, spin–orbit coupling, a Hubbard U or long-range dispersion forces. VASP gives the energies, forces and stresses, and our own optimiser moves the atoms and the cell, with the stress corrected for the finite cutoff."}, "structure": {"cell": {"a": 3.141, "c": 24.3}, "sites": [["Nb", "4e", 0, 0, 0.157], ["Nb", "4f", "1/3", "2/3", 0.0551], ["Al", "2c", "1/3", "2/3", 0.25], ["C", "2a", 0, 0, 0], ["C", "4f", "1/3", "2/3", 0.6083]], "relaxed_in": "r²SCAN", "starting_structure": "a calculated one from the Materials Project", "before_relaxation": {"space_group": "P6_3/mmc", "cell": {"a": 3.16, "c": 24.365}, "sites": [["Nb", "4e", 0, 0, 0.1572], ["Nb", "4f", "1/3", "2/3", 0.0552], ["Al", "2c", "1/3", "2/3", 0.25], ["C", "2a", 0, 0, 0], ["C", "4f", "1/3", "2/3", 0.6087]]}}, "values": {"volume_Å3_per_atom": 12.98, "density_g_per_cm3": 6.95, "formation_energy_eV_per_atom": -0.651, "cohesive_energy_eV_per_atom": 7.16, "band_gap_eV": 0.0, "magnetic_order": "none"}, "notes_on_the_results": {"notes": ["Relaxed Nb₄AlC₃: space group P6_3/mmc, 16 atoms in the primitive cell, 12.98 Å³ per atom, 6.95 g/cm³", "Neighbours: Nb1 has 3 C at 2.16 Å, 3 Al at 2.90 Å and 9 Nb (3 at 3.07 and 6 at 3.14 Å). Nb2 has 6 C (3 at 2.23 and 3 at 2.25 Å) and 12 Nb (3 at 3.07, 6 at 3.14 and 3 at 3.23 Å) [NbC₆ octahedron]. Al has 6 Nb at 2.90 Å and 6 Al at 3.14 Å [anticuboctahedron]. C1 has 6 Nb at 2.25 Å. C2 has 6 Nb (3 at 2.16 and 3 at 2.23 Å).", "Formation energy: −0.651 eV per atom, from bcc Nb (space group Im-3m), fcc Al (space group Fm-3m) and graphite (space group P6_3/mmc).", "Magnetism: no moments. No lower state came from starting with parallel spins.", "Band gap (r²SCAN): none, so it is a metal. Its electrons could fill whole bands, but these overlap the next by at least 1.48 eV. The density of states at the Fermi level, averaged over about 0.1 eV, is 0.28 per eV per atom."]}, "run_times": {"this_calculation": ["VASP, r²SCAN single point, 4 runs (16 atoms): from 3.4 min (36 k-points, spin-polarised, light settings) to 11 min (338 k-points) on 4 vCPUs (Intel Xeon), summing to 29 min.", "The learned potential PET-OMat, finite-difference Hessian to precondition DFT's relaxation, 2 runs (16 atoms): 11 s each on 4 vCPUs (AMD EPYC).", "VASP, r²SCAN relaxation, 2 runs (16 atoms, 3 steps): 6.9 min (200 k-points) and 8.2 min (338 k-points) on 16 vCPUs.", "VASP, r²SCAN single point with band energies (16 atoms, 294 k-points, bands at 90 k-points): 7.1 min on 16 vCPUs (Intel Xeon).", "Together these used 7.9 vCPU-hours."]}}